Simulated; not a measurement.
{"formula": "Tl2CeSnTe4", "space_group": "P2/m", "property": "magnetic ground state among collinear orders", "method": {"name": "r²SCAN+rVV10", "program": "dft", "known_error": "On compounds of Ce, Yb and the actinides in our tests, it told rightly whether a magnet has a net moment or is an antiferromagnet in 29 of 41, and gave moments to 30 of 43 that have no magnetic order. Its competing phases and elements may have used any of our builds. Put on one zero, their energies agreed within 0.13 meV per atom in nine of ten, but about one magnetic run in fifty ended in another state."}, "notes": ["The moments are spins alone, and a site's is that within a sphere whose radius is about 0.4 of its atom's shortest bond.", "The values with spin–orbit coupling rest on a further run, with no atom moved and the spins started along c. All the others leave it out. A small change in Ce's spin doesn't show that the coupling matters little.", "r²SCAN leaves the 4f electron of trivalent Ce at the Fermi level, which can make an insulator a metal. A partly filled 4f shell has several states in r²SCAN, and a calculation can end in one that is up to 0.1 eV per atom above the lowest.", "r²SCAN+rVV10 can give a metal moments that are too large, or that the real one lacks, and can choose the wrong order.", "The moment on Ce is the spin alone, without the orbital moment, which opposes the spin and is usually larger."], "caution": "Some of these results are doubtful; see the notes after them.", "structure": {"cell": {"a": 7.959, "b": 4.399, "c": 8.308, "beta": 107.81}, "sites": [["Tl", "1a", 0, 0, 0], ["Tl", "1e", 0.5, 0.5, 0], ["Ce", "1f", 0, 0.5, 0.5], ["Sn", "1g", 0.5, 0, 0.5], ["Te", "2m", 0.2431, 0, 0.723], ["Te", "2n", 0.2599, 0.5, 0.2772]], "relaxed_in": "r²SCAN+rVV10", "starting_structure": "a calculated one from the Alexandria database"}, "values": {"magnetic_order": "antiferromagnetic", "kind_of_order_is_decided_in_this_method": true, "net_moment_μB_per_formula_unit": 0.0, "site_moments_μB": {"Ce": [0.83, -0.83]}, "with_spin_orbit": {"sizes_of_spin_moments_μB": {"Ce": 0.8}}, "without_it_on_the_same_k_points": {"sizes_of_spin_moments_μB": {"Ce": 0.82}}, "list_of_orders": [{"order": "the ground state's order (spins opposed in none of the Ce–Ce pairs at 4.40 Å, all at 7.95 Å and all at 8.28 Å)", "energy_meV_per_magnetic_atom": -33}, {"order": "parallel spins (0.7 μB on Ce)", "energy_meV_per_magnetic_atom": 0}, {"order": "spins opposed in all of the Ce–Ce pairs at 4.40 Å, none at 7.95 Å and none at 8.28 Å", "energy_meV_per_magnetic_atom": 3.0}, {"order": "spins opposed in all of the Ce–Ce pairs at 4.40 Å, all at 7.95 Å and none at 8.28 Å", "energy_meV_per_magnetic_atom": 4.9}]}, "ground_state": {"method": "r²SCAN+rVV10", "program": "dft", "energy_above_hull_meV_per_atom": 37}, "notes_on_the_results": {"notes": ["By their coarse meshes of k-points, the list's energies can be several meV off.", "Spins are parallel out to 4.40 Å, and opposed in all of the Ce–Ce pairs at 7.96 Å and in all at 8.31 Å. The spins form alternating (1 0 −1) layers, 6.6 Å apart.", "This is the lowest state found from nine collinear starts. The list's distances and energies, per Ce, are from rougher runs with fewer k-points, on the structure relaxed from parallel spins. With the two compared states relaxed and with the full k-points, this state lies 39 meV per Ce below parallel spins. The list leaves out further states, from +5.5 up."]}}